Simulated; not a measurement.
{"formula": "Na3GaS3", "space_group": "P2_1/c", "property": "effective masses", "method": {"name": "r²SCAN without spin–orbit coupling or phonons, as the bare bands' conductivity masses, averaged over each edge's carriers at 300 K", "program": "The DFT code and BoltzTraP2 26.3.1", "known_error": "We have no test on bands as narrow as its holes', whose masses depend strongly on the functional, and whose real carriers often hop as small polarons, while in our tests the electrons' masses of 12 semiconductors were 8% off HSE06's."}, "notes": ["A carrier's mass is the harmonic mean over directions.", "The distance to the next band is the least at one k-point, among the states within 0.1 eV of the edge.", "Coordinates of k are in the reciprocal axes of the conventional cell.", "The remaining notes are on the crystal's structure and ground state.", "The gap in r²SCAN is typically 20 to 30% too narrow, by our tests."], "values": {"electron_mass_mₑ": 0.32, "electron_masses_by_direction_mₑ": {"along b": 0.31, "at 17° from [10−1]": 0.32, "at 24° from [101]": 0.34}, "electron_density_of_states_mass_mₑ": 0.31, "effective_density_of_conduction_states_at_300_K_per_cm3": 4.4e+18, "conduction_bottom_at": "Γ", "distance_to_the_next_conduction_band_eV": 0.68, "hole_mass_mₑ": 3.4, "hole_masses_by_direction_mₑ": {"at 16° from [10−1]": 1.9, "at 25° from [101]": 4.7, "along b": 6.5}, "hole_density_of_states_mass_mₑ": 4.9, "effective_density_of_valence_states_at_300_K_per_cm3": 2.7e+20, "valence_top_at": "near k = (0.38, 0.03, −0.3)", "distance_to_the_next_valence_band_eV": 0.0}, "structure": {"cell": {"a": 7.17, "b": 6.903, "c": 14.47, "beta": 118.94}, "sites": [["Na", "4e", 0.0672, 0.0365, 0.29], ["Na", "4e", 0.2722, 0.5044, 0.6104], ["Na", "4e", 0.3076, 0.0043, 0.6012], ["Ga", "4e", 0.332, 0.6416, 0.4168], ["S", "4e", 0.0491, 0.7447, 0.9258], ["S", "4e", 0.3431, 0.7417, 0.2725], ["S", "4e", 0.3538, 0.1969, 0.9302]], "relaxed_in": "r²SCAN", "starting_structure": "a calculated one from the Materials Project"}, "ground_state": {"method": "r²SCAN", "program": "dft", "energy_above_hull_meV_per_atom": 0, "magnetic_order": "none"}, "run_times": {"this_property": ["r²SCAN single point with band energies, 6 runs (28 atoms, 18 k-points): from 14 s (bands at 30 k-points) to 79 s (bands at 216 k-points) on 16 vCPUs (AMD EPYC), summing to 4.5 min.", "r²SCAN single point with band energies (28 atoms, 18 k-points, bands at 1 k-point): 18 s on 4 vCPUs (AMD EPYC).", "BoltzTraP2, band interpolation and Boltzmann transport (28 atoms, 14 bands, 538 irreducible k-points): 24 s on 4 vCPUs (AMD EPYC).", "Together these used 75 vCPU-minutes."]}}